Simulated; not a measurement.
{"formula": "K2Au3", "space_group": "Immm", "property": "orbital make-up of the electronic states", "method": {"name": "r²SCAN, with Löwdin's projections of the states", "program": "our DFT code", "known_error": "In our tests on 61 crystals, our DFT code and VASP agreed within 0.05 eV on a centre and 1 point on a share nine times in ten, but another choice of orbitals often changes a share by 10 to 60% of itself, and typically moves a centre by 0.1 eV, or by 0.3 for an early metal's d and 0.7 for a metal's p."}, "notes": ["Our DFT code projects the states on free atoms' orbitals, made orthogonal by Löwdin's method, and our own script averages over energy, so counts and shares are approximate.", "A shell's centre is the mean energy of the middle 80% of its filled states, over all its element's atoms, and its marks are the means around their 10% and 90% points. Its count includes its share of the bonds, so a formally empty shell has one too.", "Energies are from the Fermi level, and states are counted down to −12 eV, or −17 for K 3p. A shell may have gaps between its marks, so its centre is a mean and needn't be a level. Weight in a distant band can pull a mark far out, and the centre too.", "Densities of states are of both spins, and are converged to about 5%, except beside narrow peaks and in dips. Those at the Fermi level are averaged over about 0.1 eV, so beside a steep edge they take in its tail.", "The empty d shell of K isn't projected on, though those of Ca, Sr and Ba are. So the other atoms' figures take in part of that weight, and can read up to about a fifth higher than they would beside one of those three.", "These states are calculated without spin–orbit coupling, which would split Au 5d."], "caution": "Some of these results are doubtful; see the notes after them.", "structure": {"cell": {"a": 4.894, "b": 5.507, "c": 10.011}, "sites": [["K", "4i", 0, 0, 0.3047], ["Au", "2b", 0, 0.5, 0.5], ["Au", "4g", 0, 0.2541, 0]], "relaxed_in": "r²SCAN", "starting_structure": "a measured one from the Crystallography Open Database"}, "values": {"filled_shells": {"K 3p": {"electrons_per_atom": 6.0, "centre_eV": -15.04, "lower_mark_eV": -15.2, "upper_mark_eV": -14.9}, "Au 5d": {"electrons_per_atom": 9.8, "centre_eV": -4.07, "lower_mark_eV": -5.4, "upper_mark_eV": -2.8}}, "states_at_the_fermi_level_per_eV_per_atom": 0.2, "mean_states_per_eV_per_atom_in_ranges_from_the_fermi_level": {"−1.5 to 0 eV": 0.22, "−0.3 to 0 eV": 0.2, "0 to 0.3 eV": 0.2, "0 to 1.5 eV": 0.31}, "shares_at_the_fermi_level_percent": {"Au 5d": 12, "the rest": 88}, "states_at_the_fermi_level_per_eV_per_atom_of_its_element": {"Au 5d": 0.042}}, "ground_state": {"method": "r²SCAN", "program": "our DFT code", "energy_above_hull_meV_per_atom": 0, "magnetic_order": "none"}, "notes_on_the_results": {"notes": ["Within 1.5 eV of the Fermi level the density of states, per eV and atom and averaged over about 0.1 eV, is highest (0.44) at +1.25 eV. Within 1.5 eV of the Fermi level it is lowest (0.19) at −0.75 eV.", "The rest of the states lies in shells that aren't named, such as most elements' outer s, or in no orbital, as between the atoms. At the Fermi level it is so large that the named shells are a poor description. Most metals' empty p shells aren't projected on, so their neighbours' counts and shares take in part of that weight."]}, "run_times": {"this_property": ["Our DFT code, r²SCAN single point with density of states (5 atoms, 8×8×8 k-mesh, 15×15×15 k-mesh for the density of states): 14 s on 16 vCPUs (AMD EPYC)."]}}